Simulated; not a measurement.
{"formula": "C26H32N4NiO4P2S4", "space_group": "P-1", "property": "refractive index and optical absorption", "method": {"name": "r²SCAN+rVV10 by independent particles, moved to HSE06's gap, without excitons, local fields, phonons or spin–orbit coupling", "program": "dft", "known_error": "We have no test on magnets, and in our tests on 54 other crystals with direct gaps over 1.2 eV, it missed the refractive index measured below the gap by 3% on average."}, "notes": ["In a magnet one shift for all transitions is crude, and those within an ion's own shell, which colour many such crystals, are missing.", "The onsets share the error of HSE06's gap. In our tests on 44 magnetic insulators of 3d metals, HSE06 missed the measured gap, mostly an edge of absorption, by 0.7 eV on average, and was usually too wide.", "Coordinates of k are in the reciprocal axes of the conventional cell.", "The remaining notes are on the crystal's structure and ground state.", "Without a U, the gap in r²SCAN+rVV10 of a compound with moments on an open d shell can be several times too narrow.", "r²SCAN+rVV10 can choose the wrong magnetic order, or give one to a crystal that really has none."], "caution": "The crystal's structure or ground state is in some doubt; see the notes after the results.", "structure": {"cell": {"a": 8.142, "b": 10.134, "c": 10.84, "alpha": 63.61, "beta": 84.86, "gamma": 72.06}, "sites": [["N", "2i", 0.0577, 0.1216, 0.0927], ["N", "2i", 0.178, 0.3951, 0.2447], ["H", "2i", 0.0413, 0.8997, 0.3941], ["H", "2i", 0.1253, 0.551, 0.8721], ["H", "2i", 0.0977, 0.1078, 0.4668], ["H", "2i", 0.0961, 0.5003, 0.2273], ["H", "2i", 0.1443, 0.4668, 0.5003], ["H", "2i", 0.1841, 0.718, 0.9613], ["H", "2i", 0.1642, 0.9584, 0.6392], ["H", "2i", 0.2696, 0.6718, 0.4505], ["H", "2i", 0.2986, 0.3698, 0.2825], ["H", "2i", 0.3069, -0.0229, 0.1566], ["H", "2i", 0.3028, 0.8693, 0.4853], ["H", "2i", 0.3908, 0.1312, 0.2479], ["H", "2i", 0.3946, 0.2157, 0.9068], ["H", "2i", 0.4771, 0.5743, 0.1435], ["H", "2i", 0.487, 0.1207, 0.4933], ["H", "2i", 0.4856, 0.7757, 0.4182], ["Ni", "1a", 0, 0, 0], ["C", "2i", 0.0257, 0.655, 0.8632], ["C", "2i", 0.0585, 0.748, 0.9133], ["C", "2i", 0.0927, 0.0793, 0.5763], ["C", "2i", 0.1392, 0.3057, 0.197], ["C", "2i", 0.2138, 0.0819, 0.1529], ["C", "2i", 0.2237, 0.4578, 0.5805], ["C", "2i", 0.2572, 0.328, 0.7083], ["C", "2i", 0.2599, 0.1677, 0.2055], ["C", "2i", 0.2956, 0.5751, 0.5518], ["C", "2i", 0.3657, 0.317, 0.8078], ["C", "2i", 0.402, 0.5636, 0.6523], ["C", "2i", 0.438, 0.4338, 0.7802], ["C", "2i", 0.4407, 0.8074, 0.5021], ["P", "2i", 0.1578, 0.1802, 0.7446], ["O", "2i", 0.1701, 0.1784, 0.596], ["O", "2i", 0.4761, 0.6741, 0.6325], ["S", "2i", 0.0918, 0.7583, 0.2136], ["S", "2i", 0.2879, 0.9787, 0.8939]], "relaxed_in": "r²SCAN+rVV10", "starting_structure": "a measured one from the Crystallography Open Database"}, "values": {"refractive_index_at_long_wavelengths": 1.79, "electronic_permittivity": 3.21, "refractive_index_at_589_nm": 1.84, "refractive_index_at_589_nm_by_polarisation": {"at 40° from c": 1.72, "at 62° from c": 1.83, "at 27° from b": 1.94}, "birefringence_at_long_wavelengths": 0.198, "birefringence_at_589_nm": 0.222, "abbe_number": 25, "onset_of_direct_absorption_at_1_per_μm_eV": 4.14, "onset_above_band_gap_eV": 0.45, "onset_of_direct_absorption_at_10_per_μm_eV": 4.68, "direct_absorption_at_589_nm_per_μm": 0, "efficiency_of_an_ideal_solar_cell_0.5_μm_thick_by_direct_absorption_percent": 0.0}, "ground_state": {"method": "r²SCAN+rVV10", "program": "dft", "energy_above_hull_meV_per_atom": 200, "magnetic_order": "ferromagnetic", "kind_of_order_is_decided_in_this_method": false}, "notes_on_the_results": {"notes": ["Every transition is moved up by 1.24 eV, which makes the least direct gap 3.92 eV, as in HSE06. The band gap in HSE06 is 3.70 eV, and without a phonon or the flip of a spin nothing is absorbed between the two.", "The transition across r²SCAN+rVV10's least direct gap, at the zone-boundary point k = (0.5, 0.5, 0), is forbidden or nearly so: its Kane energy 2|p|²/m is under 0.01 eV. The first transition at that point whose mean Kane energy is 1 eV or more lies 0.92 eV higher.", "Some polarisation reaches 1 per μm at 4.12 eV, and at 4.67 eV all of them do, a spread of 0.55 eV. The first polarisation lies at 44° from b and the last at 49° from b, 62° apart.", "Up to 11 eV, the mean ε₂, smoothed by 0.1 eV, has peaks of 1.1 at 4.8 eV, 5.0 at 5.6 eV, 3.9 at 6.7 eV and 2.4 at 9.3 eV.", "The remaining notes are on the crystal's structure and ground state.", "Its volume ends 6% smaller than in the measured structure from which it began. The calculation leaves out thermal and zero-point expansion.", "The magnetic order is undecided, since the lowest states are too close to rank with confidence. The spins lie 8.1 Å or more apart and hardly couple, so they would be paramagnetic at all but the lowest temperatures."]}, "run_times": {"this_property": ["HSE06 single point with band energies (73 atoms, 12 k-points, bands at 7 k-points, spin-polarised): 1.7 min on 32 vCPUs (Intel Xeon).", "r²SCAN+rVV10 single point with independent-particle optics (73 atoms, 64 k-points, 303 bands, k·p interpolation between the k-points, spin-polarised): 11 min on 16 vCPUs (Intel Xeon).", "r²SCAN+rVV10 single point with independent-particle optics (73 atoms, 64 k-points, 1 k-point for the optics, 108 empty bands, spin-polarised): 6.2 min on 16 vCPUs (Intel Xeon).", "Together these used 5.5 vCPU-hours."]}}